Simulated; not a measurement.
{"formula": "ScNiB4", "space_group": "Pbam", "property": "Bader charges", "method": {"name": "r²SCAN, with Bader's analysis of the density", "program": "our DFT code", "known_error": "In our tests on over 100 crystals, our DFT code's and VASP's mean charges of an element differed by 0.01 e in the median, and by about 0.3 e at most, in perchlorates, where our DFT code's match a calculation with all the electrons."}, "notes": ["Sites are numbered by element in the order of the structure's list, and are given only where an element's atoms differ by 0.05 e or more.", "A Bader charge is not an oxidation state: in a salt it's usually smaller, and in an alloy it also counts how the atoms share the space.", "Our own script averages the atoms' charges, and gives any maximum of the density on a bond between two like atoms of a non-metal or metalloid to those atoms.", "Electrons between the atoms, as in an electride, count as an atom's unless the density has a maximum there."], "structure": {"cell": {"a": 5.776, "b": 11.199, "c": 3.236}, "sites": [["Sc", "4g", 0.127, 0.1504, 0], ["Ni", "4g", 0.1346, 0.4116, 0], ["B", "4h", 0.0211, 0.6937, 0.5], ["B", "4h", 0.1159, 0.5488, 0.5], ["B", "4h", 0.1343, 0.9675, 0.5], ["B", "4h", 0.211, 0.8136, 0.5]], "relaxed_in": "r²SCAN", "starting_structure": "a calculated one from the Materials Project"}, "values": {"mean_charges_e": {"Sc": 1.69, "Ni": 0.24, "B": -0.48}, "charges_of_unlike_sites_e": {"B1": -0.47, "B2": -0.55, "B3": -0.43, "B4": -0.48}, "mean_basin_volumes_Å3": {"Sc": 9.2, "Ni": 9.5, "B": 8.4}}, "ground_state": {"method": "r²SCAN", "program": "our DFT code", "energy_above_hull_meV_per_atom": 0, "magnetic_order": "none"}, "run_times": {"this_property": ["Our DFT code, r²SCAN single point with Bader charges (24 atoms, 396 k-points): 26 s on 16 vCPUs (Intel Xeon)."]}}